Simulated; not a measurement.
{"formula": "Zr2TiNi3PdAs4", "space_group": "Pm", "property": "relaxed structure and formation energy", "method": {"name": "r²SCAN", "program": "dft", "known_error": "On compounds other than oxides and halides in our tests, it missed measured formation enthalpies by 0.06 eV per atom and volumes by 1.6% on average. Its competing phases and elements may have used any of our builds. Put on one zero, their energies agreed within 0.13 meV per atom in nine of ten, but about one magnetic run in fifty ended in another state."}, "notes": ["A learned potential took the relaxation's first steps, and DFT finished it. No distortion of lower symmetry was looked for, except any that an order of spins or orbitals brings, so the crystal may be unstable against one.", "The hull is built from a list of measured and predicted phases of these elements, in the same method. Most of those were relaxed by a learned potential and then loosely by DFT, which in a few left the potential's cell as it was.", "In our tests the cohesive energies of 22 transition metals missed by 0.4 eV per atom on average, and a compound carries its elements' errors in proportion.", "The states at the Fermi level are averaged over about 0.1 eV.", "A label such as Zr1 counts that element's sites, in the structure's order.", "The formation energy is relative to ω-Zr (lower in r²SCAN than its usual form), ω-Ti (lower in r²SCAN than its usual form), ferromagnetic fcc Ni, fcc Pd (ferromagnetic in r²SCAN, unlike the real metal; the moments lower that metal by about 10 meV per Pd atom) and black As (not its usual form).", "Our list of phases has no other structure of this formula, so none was compared."], "structure": {"cell": {"a": 6.412, "b": 3.812, "c": 7.276, "beta": 90.23}, "sites": [["Zr", "1a", 0, 0, 0], ["Zr", "1b", 0.4598, 0.5, 0.4907], ["Ti", "1a", 0.5117, 0, 0.862], ["Ni", "1a", 0.1184, 0, 0.6282], ["Ni", "1a", 0.6022, 0, 0.2372], ["Ni", "1b", 0.8296, 0.5, 0.7391], ["Pd", "1b", 0.3345, 0.5, 0.1163], ["As", "1a", 0.2029, 0, 0.3186], ["As", "1a", 0.751, 0, 0.5577], ["As", "1b", 0.217, 0.5, 0.7918], ["As", "1b", 0.721, 0.5, 0.0662]], "relaxed_in": "r²SCAN", "before_relaxation": {"source": "a calculated one from the Open Quantum Materials Database", "space_group": "Pm", "cell": {"a": 6.429, "b": 3.836, "c": 7.377, "beta": 90.39}, "sites": [["Zr", "1a", 0, 0, 0], ["Zr", "1b", 0.456, 0.5, 0.4949], ["Ti", "1a", 0.5119, 0, 0.8646], ["Ni", "1a", 0.1186, 0, 0.6294], ["Ni", "1a", 0.6046, 0, 0.2424], ["Ni", "1b", 0.8263, 0.5, 0.743], ["Pd", "1b", 0.3339, 0.5, 0.1211], ["As", "1a", 0.1957, 0, 0.3204], ["As", "1a", 0.7494, 0, 0.5602], ["As", "1b", 0.2178, 0.5, 0.7962], ["As", "1b", 0.7218, 0.5, 0.071]]}}, "values": {"formation_energy_eV_per_atom": -0.808, "energy_above_hull_meV_per_atom": 55, "cohesive_energy_eV_per_atom": 4.95, "band_gap_eV": 0.0, "states_at_fermi_level_per_eV_per_atom": 0.21, "unenhanced_sommerfeld_coefficient_mJ_per_K2_per_mol_of_atoms": 0.48, "density_g_per_cm3": 7.59, "volume_Å3_per_atom": 16.17, "magnetic_order": "none", "dimensions_of_bonding": 3, "is_polar": true, "nearest_neighbours_Å": {"Ni–As": 2.32, "Pd–As": 2.48, "Zr–As": 2.65, "Ti–As": 2.7}, "neighbours": {"Zr1": "5 As (1 at 2.65, 2 at 2.66 and 2 at 2.81 Å), 4 Ni (1 at 2.81, 2 at 2.90 and 1 at 3.09 Å), 2 Pd at 2.99 Å and 2 Ti at 3.28 and 3.44 Å [1 more As at 3.59 Å]", "Zr2": "5 As (1 at 2.69, 2 at 2.71 and 2 at 2.81 Å), 5 Ni (2 at 2.81, 1 at 2.98 and 2 at 3.07 Å), 1 Pd at 2.84 Å and 2 Ti at 3.32 Å [1 more As at 3.52 Å]", "Ti": "5 As (1 at 2.70, 2 at 2.73 and 2 at 2.76 Å), 4 Ni (1 at 2.79, 2 at 2.93 and 1 at 3.04 Å), 2 Pd at 2.89 Å and 4 Zr (1 at 3.28, 2 at 3.32 and 1 at 3.44 Å)", "Ni1": "4 As (1 at 2.32, 2 at 2.33 and 1 at 2.41 Å), 2 Ni at 2.78 Å, 3 Zr (1 at 2.81 and 2 at 3.07 Å) and 1 Ti at 3.04 Å [NiAs₄ tetrahedron, angles 91 to 116°]", "Ni2": "4 As (2 at 2.40, 1 at 2.52 and 1 at 2.63 Å), 2 Pd at 2.71 Å, 1 Ti at 2.79 Å and 3 Zr (2 at 2.81 and 1 at 3.09 Å) [NiAs₄ tetrahedron, angles 99 to 115°]", "Ni3": "4 As (2 at 2.37, 1 at 2.48 and 1 at 2.51 Å), 2 Ni at 2.78 Å, 3 Zr (2 at 2.90 and 1 at 2.98 Å) and 2 Ti at 2.93 Å [NiAs₄ tetrahedron, angles 98 to 118°]", "Pd": "4 As (1 at 2.48, 1 at 2.51 and 2 at 2.55 Å), 2 Ni at 2.71 Å, 3 Zr (1 at 2.84 and 2 at 2.99 Å) and 2 Ti at 2.89 Å [PdAs₄ tetrahedron, angles 97 to 117°]", "As1": "2 Ni at 2.32 and 2.63 Å, 2 Pd at 2.55 Å and 3 Zr (1 at 2.65 and 2 at 2.81 Å)", "As2": "4 Ni (2 at 2.37, 1 at 2.41 and 1 at 2.52 Å), 1 Ti at 2.70 Å and 2 Zr at 2.71 Å", "As3": "3 Ni (2 at 2.33 and 1 at 2.51 Å), 1 Pd at 2.48 Å, 3 Zr (1 at 2.69 and 2 at 2.81 Å) and 2 Ti at 2.73 Å", "As4": "3 Ni (2 at 2.40 and 1 at 2.48 Å), 1 Pd at 2.51 Å, 2 Zr at 2.66 Å and 2 Ti at 2.76 Å"}, "shortest_distances_of_other_pairs_Å": {"Zr–Zr": 3.81, "Ti–Ti": 3.81, "Pd–Pd": 3.81}, "lowest_mixture_of_other_formulas": [{"formula": "Zr2Ni3As3", "space_group": "Pnma", "share_of_atoms": 0.367, "formation_energy_eV_per_atom": -0.861, "structure_is_from": "OQMD"}, {"formula": "Ti3Ni4As4", "space_group": "Pm", "share_of_atoms": 0.333, "formation_energy_eV_per_atom": -0.76, "structure_is_from": "OQMD"}, {"formula": "Zr3Pd4As4", "space_group": "Pm", "share_of_atoms": 0.212, "formation_energy_eV_per_atom": -0.934, "structure_is_from": "OQMD"}, {"formula": "Zr2NiAs2", "space_group": "P6_3/mmc", "share_of_atoms": 0.069, "formation_energy_eV_per_atom": -1.142, "structure_is_from": "the Materials Project"}, {"formula": "ZrPd3", "space_group": "P6_3/mmc", "share_of_atoms": 0.018, "formation_energy_eV_per_atom": -0.847, "structure_is_from": "the Materials Project"}], "energy_above_that_mixture_meV_per_atom": 55}, "notes_on_the_results": {"notes": ["Through its 5 As, Zr1 shares edges with 2 Zr, 2 Ti, 4 Ni and 2 Pd, and corners with 4 Zr (Zr–As–Zr 132 to 137°), 4 Ti, 6 Ni and 2 Pd. Through its 5 As, Zr2 shares edges with 2 Zr, 2 Ti, 5 Ni and 1 Pd, and corners with 4 Zr (Zr–As–Zr 132 to 137°), 5 Ni and 3 Pd. Through its 5 As, Ti shares edges with 4 Zr, 2 Ti, 4 Ni and 2 Pd, and corners with 4 Zr and 8 Ni. Through its 4 As, Ni1 shares edges with 3 Zr, 1 Ti and 2 Ni, and corners with 5 Zr, 3 Ti, 4 Ni (Ni–As–Ni 110 to 124°) and 4 Pd. Through its 4 As, Ni2 shares edges with 3 Zr, 1 Ti and 2 Pd, and corners with 3 Zr, 3 Ti and 8 Ni (Ni–As–Ni 105 to 126°). Through its 4 As, Ni3 shares edges with 3 Zr, 2 Ti and 2 Ni, and corners with 3 Zr, 2 Ti, 6 Ni (Ni–As–Ni 107 to 126°) and 2 Pd. Through its 4 As, Pd shares edges with 3 Zr, 2 Ti and 2 Ni, and corners with 5 Zr, 6 Ni and 2 Pd (Pd–As–Pd 97°).", "No lower state came from starting with parallel or opposed spins. The first, coarse run had moments, which died in the relaxation.", "It has no gap, as the valence and conduction bands overlap, by at least 0.31 eV."]}, "run_times": {"relaxation_and_ground_state": ["The learned potential PET-OMat, first guess at the structure, which DFT may not use (11 atoms): 10 s on 4 vCPUs (AMD EPYC).", "r²SCAN single point, 4 runs (11 atoms): from 28 s (180 k-points, light settings) to 41 s (192 k-points, light settings) on 4 vCPUs (Intel Xeon), summing to 2.4 min.", "r²SCAN single point, 8 runs: from 8 s (11 atoms, 192 k-points, spin-polarised, light settings) to 66 s (22 atoms, 96 k-points, spin-polarised, light settings) on 16 vCPUs, summing to 4.7 min.", "r²SCAN relaxation, 2 runs (11 atoms, 210 k-points, spin-polarised, 7 steps): 27 s to 2.0 min each on 16 vCPUs.", "r²SCAN single point with band energies, 3 runs (11 atoms, 240 k-points): from 21 s (bands at 33 k-points) to 91 s (bands at 1,149 k-points) on 16 vCPUs (Intel Xeon), summing to 2.7 min.", "Together these used 2.8 vCPU-hours."]}}